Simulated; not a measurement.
{"formula": "LaPdPb", "space_group": "P-62m", "property": "electron–phonon coupling and superconductivity", "method": {"name": "Harmonic phonons and their coupling to the electrons by linear response in PBEsol, with spin–orbit coupling, and then the isotropic Eliashberg equations, with an assumed μ* of 0.13, the conventional value (arXiv:cond-mat/9604124), which we take at the phonons' root mean square energy", "program": "dft", "known_error": "In our tests on 11 heavy superconductors it gave 0.4 to 3.4 times the measured transition temperatures, and typically 0.8 times."}, "notes": ["The mesh of phonons stands for a supercell 13 Å wide. The electrons' smearing of 0.4 eV, with which the phonons were calculated, can hide a weak charge-density wave. For the sums over the Fermi surface, the phonons and their coupling were interpolated onto a much denser mesh.", "A transition temperature of zero means that none was found down to 0.1 K.", "It's in PBEsol since we don't run r²SCAN's linear response with spin–orbit coupling."], "caution": "Some of these results are doubtful; see the notes after them.", "structure": {"cell": {"a": 7.853, "c": 4.218}, "sites": [["La", "3f", 0.4111, 0, 0], ["Pd", "1a", 0, 0, 0], ["Pd", "2d", "1/3", "2/3", 0.5], ["Pb", "3g", 0.7465, 0, 0.5]], "relaxed_in": "r²SCAN", "starting_structure": "a calculated one from the Materials Project"}, "values": {"electron_phonon_coupling_lambda": 0.19, "lambda_by_the_element_that_moves": {"La": 0.06, "Pd": 0.06, "Pb": 0.07}, "three_lowest_branches_share_of_lambda_percent": 19, "most_strongly_coupled_share_of_the_zone_that_gives_half_of_lambda_percent": 42, "superconducting_temperature_K": 0.0, "superconducting_temperature_at_other_mu_star_K": {"0.10": 0, "0.16": 0}, "superconducting_temperature_anisotropic_K": 0.0, "sommerfeld_coefficient_with_phonon_enhancement_mJ_per_K2_per_mol_of_formula_units": 2.6, "states_of_both_spins_at_fermi_level_per_eV_per_atom": 0.31, "plasma_energy_eV": 2.2, "root_mean_square_fermi_speed_1e6_m_per_s": 0.37, "coupling_weighted_logarithmic_mean_phonon_energy_meV": 9.4, "coupling_weighted_root_mean_square_phonon_energy_meV": 11, "lambda_times_mean_square_phonon_energy_meV2": 21, "phonon_energy_below_which_half_of_lambda_lies_meV": 9.4, "highest_phonon_energy_meV": 20}, "ground_state": {"method": "r²SCAN", "program": "dft", "energy_above_hull_meV_per_atom": 0, "magnetic_order": "none"}, "notes_on_the_results": {"notes": ["The values aren't for the structure given, but for the one to which it relaxes again in PBEsol without spin–orbit coupling, where its volume is 3.5% smaller.", "With an eighth of the points on the mesh for the Fermi surface, λ comes out 1% higher. The full mesh's density of states is within 3% of the converged one. The phonons' own mesh wasn't refined. At q = (0, 0, 0.5) and q = (0.5, 0, 0.5) in the reciprocal axes of the cell that is given, where a distortion would double the primitive cell, the phonons are merely interpolated, so an instability there could be missed."]}, "run_times": {"this_property": ["PBEsol single point, 2 runs (9 atoms): 9 s (54 k-points) and 23 s (588 k-points) on 4 vCPUs (Intel Xeon).", "PBEsol relaxation (9 atoms, 225 k-points, 5 steps): 35 s on 4 vCPUs (Intel Xeon).", "PBEsol+SOC DFPT electron–phonon coupling with its ground state, Boltzmann resistivity and Eliashberg equations (9 atoms, 324 k-points, 12-point q-mesh, 6,144-point fine k- and q-mesh): 34 min on 60 vCPUs (Intel Xeon).", "Together these used 34 vCPU-hours."]}}